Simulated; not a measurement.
{"formula": "CaLa2Sb2", "space_group": "P4/mbm", "property": "plasma frequency and Fermi velocity", "method": {"name": "r²SCAN+rVV10", "program": "The DFT code and BoltzTraP2 26.3.1", "known_error": "In our tests on 28 metals, its plasma frequencies missed the measured ones by 13% in the median and were mostly too high, most of all in the magnets Fe and FeSn, at 1.7 and 2.6 times the measured."}, "notes": ["BoltzTraP2 interpolated the bands from 80 irreducible k-points. The sums over the Fermi surface are at 300 K, without spin–orbit coupling. The plasma frequency is Drude's, unscreened. All electrons are taken to have one mean free path λ, which isn't calculated. Correlations that make electrons heavier are left out."], "values": {"plasma_frequency_eV": 1.5, "rms_fermi_velocity_1e5_m_per_s": 3.1, "resistivity_times_mean_free_path_1e-16_ohm_m2": 72.1, "lowest_plasma_frequency_eV": 1.28, "highest_plasma_frequency_eV": 1.6, "resistivity_times_mean_free_path_along_best_axis_1e-16_ohm_m2": 62.3, "resistivity_times_mean_free_path_along_worst_axis_1e-16_ohm_m2": 105}, "structure": {"cell": {"a": 8.539, "c": 4.414}, "sites": [["Ca", "2a", 0, 0, 0], ["La", "4h", 0.1521, 0.6521, 0.5], ["Sb", "4g", 0.3471, 0.8471, 0]], "relaxed_in": "r²SCAN+rVV10", "starting_structure": "a calculated one from the Alexandria database"}, "ground_state": {"method": "r²SCAN+rVV10", "program": "dft", "energy_above_hull_meV_per_atom": 0, "magnetic_order": "none"}, "notes_on_the_results": {"notes": ["The plasma frequency is 1.60 eV in the ab plane and 1.28 along c, with a root mean square of 1.50. On their own k-mesh, these sums have 0.29 states per eV and atom at the Fermi level.", "The resistivity times λ is 62.3 × 10⁻¹⁶ Ω m² in the ab plane and 105 along c, with a harmonic mean of 72.1."]}, "run_times": {"this_property": ["r²SCAN+rVV10 single point with band energies, 3 runs (10 atoms, 160 k-points): from 11 s (bands at 36 k-points) to 32 s (bands at 320 k-points) on 16 vCPUs (AMD EPYC), summing to 58 s.", "BoltzTraP2, band interpolation and Boltzmann transport, 2 runs (10 atoms, 4 bands): 3 s (36 irreducible k-points) and 4 s (80 irreducible k-points) on 4 vCPUs (Intel Xeon).", "Together these used 16 vCPU-minutes."]}}